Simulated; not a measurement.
{"film": "amorphous In–W oxide (In:W = 5:1)", "defect": "an oxygen vacancy", "series": "Oxygen vacancies in amorphous In–W oxide (In:W = 5:1), from site to site", "method": "Plane-wave PAW DFT in our DFT code, at the one k-point (¼, ¼, ¼) and at the film's own fixed lattice. r²SCAN found the structures, with the middle of a smooth cutoff at 330 eV in the searches and then at 540 eV. HSE06, DD-PBE0 and HISS are single points at those structures, at 510 eV. DD-PBE0 has 1/ε∞ = 0.258 of exact exchange, by the film's calculated ε∞, and HISS is a double range-separated hybrid. An even number of electrons was relaxed without spin, and then tested for a lower magnetic state in r²SCAN, but in the hybrids' single points only at saddles with a narrow gap, and where W has about a fifth or more of r²SCAN's highest filled level. \"HSE06, relaxed\" is no single point, but has each structure converged again in HSE06. At each charge DFT relaxed starting structures about the site, and for a full shell that stayed there a learned potential proposed more. The lowest form at the site was taken, which needn't be the lowest in the cell. Where hops were searched, it then settled, step by step, into any lower minimum that it reaches with its electrons kept, either over less than 0.2 eV or, if that minimum is no hop away, by a way no higher than its lowest hop. Values are for the settled form unless they say otherwise. No search was made for single electrons on one or two W ions, which r²SCAN may not hold. A vacancy lies at that O site of the perfect film which is left over when all O are matched to those by the least movement, so it can move while trapped electrons stay on some of the same metals. An ionised one often settles at another site, and its main level then includes that move. Annealing, which wasn't done, would let an ionised one find lower sites and the glass close up further about it, and so raise its levels. Where no other start held two electrons, some moved metals or an O by 1 to 3 Å to make room for them, and how fast such a form arises is unknown. A formation energy has the Fermi level at the conduction edge, counts O from ½O₂ and H from ½H₂ at rest, and has Kumagai and Oba's correction for a charge's images. A level (q/q′) is the Fermi level at which those charges tie. Levels are counted from the same method's conduction edge in the perfect cell, with its atoms at rest, so a negative one is in the gap and a positive one in the band. That edge is at Γ, from a 2×2×2 mesh. Electrons that spread over more than a quarter of the atoms are the band's, and give no value. Atoms' shares and charges, lengths and harmonic wavenumbers are r²SCAN's. A free energy adds the ideal gas and three modes for each atom that comes or goes, and no other change in the film's vibrations or edges. To see whether the glass itself had relaxed, each full shell's form was undone, with any missing O put back in the best of up to 25 holes. A form one hop away wasn't, and may include such a gain. It's the end of one of the lowest few hops, and others may end lower. A metal counts as bonded to O and to H within 2.65 and 2.45 Å for In and 2.55 and 2.25 Å for W. A bond to O is broken or made if it passes that by 0.15 Å on both sides. Coordinates are in Å from the O, the vacant site, the H or the middle of two H.", "film's_making": "The film is modelled by 6 cubic and periodic cells of 165 atoms, with no surface and no hydrogen of their own. They're fully oxidised (In at +3, W at +6), so no cation dopes them, and they have no carriers. A learned potential cooled each from a melt, at 30 K/ps from 1,900 to 700 K, at no pressure. Its cations began mixed at random, and cells so small can't show whether they would separate. r²SCAN relaxed the cells to zero pressure, though a cube keeps a shear stress, mostly of 1 to 2 GPa, and aged them: it put a vacancy (neutral, and +2) or a proton at each O, or a hydride beside each metal atom, relaxed, undid that and relaxed again, and kept forms that were over 0.04 eV lower with no O–O or metal–metal bond. A wider search can still find lower ones. A sputtered or ALD film isn't made so, and its structure may differ.", "known_errors": "A random sample of defects was repeated, across some tens of amorphous oxides of In or Sn with various other cations. At the same structures, 34 r²SCAN levels differed in VASP by 0.03 eV, and 70 formation energies by 0.05 (root mean squares; 2 and 4% of the gap). From each method's conduction edge, 136 levels lay on average 0.53 eV higher in r²SCAN than in the RPA with G₀W₀'s edge, and 0.38 higher in HSE06 (20 and 14% of G₀W₀'s gap). DD-PBE0's and HISS's differed from the RPA's by 2 and 4% of it (root mean squares), though their gaps are 19 and 23% wider. None of those was a one-electron level, or that of a hydroxyl's own search. The following tests are of the same methods in amorphous In–Ga–Zn oxides, and not in this film. At 34 sites r²SCAN's search was repeated with twice the effort and another seed. Of their 60 forms, 49 kept their energy within 0.05 eV. Seven came out lower, by up to 0.4 eV (about 30% of r²SCAN's gap), and four higher, by up to 0.75. Forms in five compositions were relaxed again in cells eight times as large, in r²SCAN at the lower cutoff and with no new search. Some bare vacancies then gave their electrons to the band, and fell by 0.4 to 1.5 eV (30% of r²SCAN's gap or more), so the small cell can hold forms that a film wouldn't. They were all three neutral ones whose filled level lay within 0.3 eV of the conduction edge, three of 13 from there to 0.7, and seven of nine at +1 within 0.6, but none of 13 deeper forms. With electrons kept at the defect, 39 levels moved by 0.05 eV (root mean square; 4% of that gap), and 81 formation energies by 0.06, but 20 others, in which more than five atoms move over 0.5 Å, by 0.18 (15%). Where the ionised vacancy barely stays at its site, how far it settles depends on the search. ", "lab_check": "Nothing that this method gives for defects in this film has been checked against measurements. Against six measured amorphous oxides with Sn or Mg, HSE06's gaps were on average 31% too narrow, and HISS's and DD-PBE0's 12 and 15% off (root mean squares). What follows is of the same method in oxides of In, Ga and Zn alone. We found no measured thermodynamic level or formation energy of this defect in an amorphous film, so those and their trends with composition are unchecked. In crystalline ZnO, each method makes the vacancy deep, with no stable +1 charge, as is observed. Its filled level's depth there was 32% (1.0 eV) less than its absorption peak's energy in HSE06, which misses our bar of 0.8 eV, and 9 to 11% less in DD-PBE0 and HISS. With no bar set, 53 neutral vacancies' filled levels in amorphous InGaZnO₄ were compared with the mean optical depths of states in two sorts of transistor, which were put down to vacancies only by comparison with DFT. On average HSE06's were 17 and 31% too shallow, DD-PBE0's 36 and 13% too deep, and HISS's within 15%. HSE06's gap of amorphous InGaZnO₄ is 21% under measured ones, and DD-PBE0's and HISS's are 8 to 9% over.", "cell": {"atoms": "In50 W10 O105", "side_Å": 13.17, "film's_density_g/cm³": 6.73}, "site": "cell 5, site 60 (In4), an O that was chosen at random, apart from its cell's others", "that_O_in_the_perfect_film": {"its_metals_(and_how_many_O_each_has)": "In at 2.07 Å (6 O), In at 2.13 Å (6 O), In at 2.21 Å (6 O), In at 2.31 Å (6 O)", "Bader_charge_e": -1.29, "electron's_potential_energy_over_the_mean_at_O_eV": 0.29, "atoms_within_3.5_Å_xyz": "O 0.00 0.00 0.00; In 0.53 1.44 1.39; In -1.63 -0.75 -1.16; In 1.33 0.46 -1.70; In 1.36 -1.62 0.93; O 0.07 -1.03 -2.47; O 2.16 1.87 -0.22; O 1.63 -0.21 2.48; O 2.81 -0.83 -0.56; O -0.35 -1.84 2.36; O -0.80 0.69 2.95; O 1.09 -3.12 -0.35; O -1.18 2.82 1.42; O -2.45 0.94 -2.22; O 0.36 2.03 -2.81; O -3.40 -0.81 0.07"}, "cell's_gap_eV": {"r²SCAN": 1.72, "HSE06": 2.72, "DD-PBE0": 3.5, "HISS": 3.62, "HSE06, relaxed": 2.77}, "calculated_static_permittivity_in_the_correction": 15.1, "charges": [{"charge": "+2", "starting_structures": "30, of which 13 went to another place or bonding", "has_settled_at_another_O_site": {"its_metals_(and_how_many_O_each_has)": "In at 2.09 Å (6 O), In at 2.10 Å (6 O), In at 2.16 Å (6 O)", "Bader_charge_e": -1.3, "electron's_potential_energy_over_the_mean_at_O_eV": 1.11}, "from_the_chosen_site_Å": 2.68, "film's_change": {"furthest_move": "O by 2.44 Å", "move_over_0.5_Å": "4 O", "bonds_broken": "2 In–O", "bonds_made": "4 In–O"}, "atoms_within_3.5_Å_xyz": "In 1.51 1.47 0.73; In 0.85 -0.90 -1.98; O 2.28 -0.09 -0.57; O -0.01 0.98 2.20; In -1.87 0.35 1.56; O 0.16 2.52 -0.52; O 0.91 -1.84 1.87; O 0.85 -2.59 -0.66; O -1.18 -0.80 -2.53; O -2.89 -0.73 0.02; In -0.50 -3.05 0.96; In 2.62 -1.79 0.69; O -2.61 1.96 0.35; O 0.90 0.86 -3.13", "formation_energy_eV": {"r²SCAN": 2.52, "HSE06": 2.61, "DD-PBE0": 3.33, "HISS": 3.57, "HSE06, relaxed": 2.66}, "of_which_the_images'_correction_in_r²SCAN_eV": 0.35, "formation_energy_at_the_chosen_site,_before_it_settles_eV": {"r²SCAN": 4.99, "HSE06": 5.14, "DD-PBE0": 5.88, "HISS": 6.26, "HSE06, relaxed": 5.12}}, {"charge": "+1", "starting_structures": "3", "trapped_electrons": {"of_the_highest_filled_level": "In with 5 O has 22% (and gains 0.38 e), In with 5 O has 8% (and gains 0.16 e)", "closest_of_those_metals": "In–In at 4.03 Å, against 3.99 in the perfect film"}, "film's_change": {"furthest_move": "O by 0.61 Å", "move_over_0.5_Å": "2 O", "bonds_broken": "1 In–O", "bonds_made": "2 In–O"}, "trapped_electrons'_Kohn–Sham_level_eV": {"r²SCAN": -0.43, "HSE06": -0.79, "DD-PBE0": -1.49, "HISS": -1.18, "HSE06, relaxed": -0.9}, "formation_energy_eV": {"r²SCAN": 4.05, "HSE06": 4.05, "DD-PBE0": 4.44, "HISS": 4.84, "HSE06, relaxed": 4.07}, "of_which_the_images'_correction_in_r²SCAN_eV": 0.09}, {"charge": "0", "starting_structures": "32", "trapped_electrons": {"of_the_highest_filled_level": "In with 4 O has 27% (and gains 0.87 e), In with 5 O has 9% (and gains 0.25 e)", "closest_of_those_metals": "In–In at 3.33 Å, against 3.99 in the perfect film"}, "film's_change": {"furthest_move": "In by 0.57 Å", "move_over_0.5_Å": "1 In and 1 O", "bonds_broken": "2 In–O"}, "atoms_within_3.5_Å_xyz": "In 0.12 1.21 1.05; In -1.62 -0.64 -1.11; In 1.44 0.50 -1.70; O 0.13 -0.98 -2.28; In 1.53 -1.75 1.07; O -0.28 -1.84 2.32; O 2.81 -0.89 -0.49; O -0.89 0.59 2.86; O 2.40 1.85 -0.43; O 1.67 -0.28 2.55; O 1.09 -3.13 -0.29; O -1.39 2.78 1.41; O -2.43 0.99 -2.23; O -3.38 -0.77 0.11; O 0.39 2.06 -2.78", "trapped_electrons'_Kohn–Sham_level_eV": {"r²SCAN": -1.0, "HSE06": -1.53, "DD-PBE0": -2.26, "HISS": -2.02, "HSE06, relaxed": -1.68}, "formation_energy_eV": {"r²SCAN": 3.72, "HSE06": 3.4, "DD-PBE0": 3.43, "HISS": 3.76, "HSE06, relaxed": 3.38}, "a_lower_form_one_hop_away": {"hop": "the vacancy moves", "barrier_in_r²SCAN_eV": 1.5, "formation_energy_eV": {"r²SCAN": 3.54, "HSE06": 3.37, "DD-PBE0": 3.41, "HISS": 3.97, "HSE06, relaxed": 3.36}}}], "level_(+2/0)_from_the_conduction_edge_eV": {"r²SCAN": 0.6, "HSE06": 0.4, "DD-PBE0": 0.05, "HISS": 0.1, "HSE06, relaxed": 0.36}, "that_level_with_the_lower_forms_one_hop_away_eV": {"r²SCAN": 0.51, "HSE06": 0.38, "DD-PBE0": 0.04, "HISS": 0.2, "HSE06, relaxed": 0.35}, "stable_charge_at_the_conduction_edge,_before_any_hop": {"r²SCAN": "+2", "HSE06": "+2", "DD-PBE0": "+2", "HISS": "+2", "HSE06, relaxed": "+2"}, "those_methods_agree_on_it": true, "levels_with_every_charge_at_the_chosen_site_eV": {"(+2/0)": {"r²SCAN": -0.64, "HSE06": -0.87, "DD-PBE0": -1.22, "HISS": -1.25, "HSE06, relaxed": -0.87}, "(+2/+1)": {"r²SCAN": -0.94, "HSE06": -1.09, "DD-PBE0": -1.44, "HISS": -1.42, "HSE06, relaxed": -1.06}, "(+1/0)": {"r²SCAN": -0.33, "HSE06": -0.65, "DD-PBE0": -1.01, "HISS": -1.08, "HSE06, relaxed": -0.69}}, "correlation_energy_U_there,_the_second_electron's_level_less_the_first's_eV": {"r²SCAN": 0.61, "HSE06": 0.44, "DD-PBE0": 0.43, "HISS": 0.34, "HSE06, relaxed": 0.37}, "notes": ["At charge +1, in r²SCAN, the highest filled level lies over the conduction edge or within 0.6 eV of it, so in a larger cell the band may take its electrons."], "note_on_the_runs": "A run of rough relaxations has up to four, with the time of all and the steps of the longest.", "run_times": ["rough r²SCAN relaxations of a search, in our DFT code, 30 runs (164 to 165 atoms): 101 to 2,784 s each on 4 vCPUs (AMD EPYC, Intel Xeon).", "relaxations with a learned potential, and not DFT, 2 runs (164 atoms): 7 to 8 s each on one shared H100.", "r²SCAN relaxation and single point, in our DFT code, 5 runs (164 to 165 atoms): 231 to 842 s each on 8 vCPUs (AMD EPYC, Intel Xeon).", "single points in HSE06, DD-PBE0, HISS, with the search for lower states, in our DFT code, 5 runs (164 to 165 atoms): 44 to 108 s each on one H100.", "HSE06 relaxation and single point, in our DFT code, 5 runs (164 to 165 atoms): 22 to 52 s each on one H100.", "the molecule O₂ in each method, in our DFT code (2 atoms): 322 s on 8 vCPUs (Intel Xeon).", "r²SCAN force constants by finite differences, in our DFT code (165 atoms): 446 s on 8 vCPUs (Intel Xeon).", "single points in r²SCAN, HSE06, DD-PBE0, HISS, with the search for lower states, in our DFT code (165 atoms): 135 s on one H100.", "single points in HSE06, with the search for lower states, in our DFT code (165 atoms): 40 s on one H100."]}